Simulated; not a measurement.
{"formula": "CaTi(PO4)2", "space_group": "C2/m", "property": "effective masses", "method": {"name": "r²SCAN without spin–orbit coupling or phonons, as the bare bands' conductivity masses, averaged over each edge's carriers at 300 K", "program": "The DFT code and BoltzTraP2 26.3.1"}, "notes": ["A carrier's mass is the harmonic mean over directions.", "The distance to the next band is the least at one k-point, among the states within 0.1 eV of the edge.", "Values are capped at 50 mₑ. A heavier mass is only rough, and the interpolation's noise can make it far too light.", "Coordinates of k are in the reciprocal axes of the conventional cell.", "The remaining notes are on the crystal's structure and ground state.", "The gap in r²SCAN is typically 20 to 30% too narrow, by our tests."], "caution": "Some of these results are doubtful; see the notes after them.", "structure": {"cell": {"a": 7.987, "b": 5.233, "c": 6.999, "beta": 91.61}, "sites": [["Ca", "2a", 0, 0, 0], ["Ti", "2c", 0, 0, 0.5], ["P", "4i", 0.3604, 0, 0.7278], ["O", "4i", 0.2309, 0, 0.5612], ["O", "4i", 0.2866, 0, 0.9223], ["O", "8j", 0.0287, 0.2578, 0.2961]], "relaxed_in": "r²SCAN", "starting_structure": "a calculated one, made by putting other elements into a structure from the Materials Project or the Crystallography Open Database and relaxing it with the learned potential PET-OMat"}, "values": {"electron_mass_mₑ": 3.4, "electron_masses_by_direction_mₑ": {"along b": 1.2, "at 5° from c": 18, "at 5° from the normal to the bc plane": 33}, "electron_density_of_states_mass_mₑ": 6.4, "effective_density_of_conduction_states_at_300_K_per_cm3": 4.1e+20, "conduction_bottom_at": "zone-boundary point k = (1, 0, 0)", "distance_to_the_next_conduction_band_eV": 0.21, "hole_mass_mₑ": 3.3, "hole_masses_by_direction_mₑ": {"along b": 1.7, "at 20° from [10−1]": 3.1, "at 13° from [101]": "over 50"}, "hole_density_of_states_mass_mₑ": 7.0, "effective_density_of_valence_states_at_300_K_per_cm3": 4.6e+20, "valence_top_at": "zone-boundary point k = (1, 0, 0)", "distance_to_the_next_valence_band_eV": 0.25}, "ground_state": {"method": "r²SCAN", "program": "dft", "energy_above_hull_meV_per_atom": 9, "magnetic_order": "none"}, "notes_on_the_results": {"notes": ["Holes, whose edge lies at the zone-boundary point k = (1, 0, 0): 1.73 mₑ along b, 3.10 at 20° from [10−1] and 110 at 13° from [101], with a harmonic mean of 3.30. Their density-of-states mass, with all bands and valleys, is 6.95 mₑ. At the edge's own wavevector, the next band lies 0.40 eV lower. Among the states within 0.1 eV of the edge, that vertical distance falls to about 0.25 eV."], "on_the_method": {"known_error": "We have no test on bands as narrow as its electrons' and holes', whose masses depend strongly on the functional, and whose real carriers often hop as small polarons."}}, "run_times": {"this_property": ["r²SCAN single point with band energies (12 atoms, 60 k-points, bands at 105 k-points): 19 s on 4 vCPUs (AMD EPYC).", "r²SCAN single point with band energies, 4 runs (12 atoms, 60 k-points): from 9 s (bands at 320 k-points) to 15 s (bands at 286 k-points) on 16 vCPUs (AMD EPYC), summing to 47 s.", "BoltzTraP2, band interpolation and Boltzmann transport (12 atoms, 5 bands, 615 irreducible k-points): 10 s on 4 vCPUs (Intel Xeon).", "Together these used 14 vCPU-minutes."]}}